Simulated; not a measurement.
{"formula": "Y4Ti2Nb2O15", "space_group": "Imm2", "property": "infrared spectrum", "method": {"name": "r²SCAN, from the harmonic vibrations at Γ and the Born charges", "program": "dft", "known_error": "In our tests of r²SCAN on 200 measured infrared and Raman lines of 41 crystals, half of the frequencies were within 1.6% and nine in ten within 7%, soft ones worst, but no intensity was compared with a measurement."}, "notes": ["By symmetry, the optical modes are 10A2, seen in Raman spectra alone; and 20A1 + 18B1 + 18B2, seen in both Raman and infrared spectra.", "Only a few kinds of bond are examined in naming a mode's motion, so it may also stretch others.", "The lines are at their harmonic, transverse frequencies, and a negative one is imaginary. Stability away from Γ wasn't calculated. Intensities are areas, averaged over directions and for a mole of the formula as it's written. A relative one has the largest as 100, and is null where symmetry forbids the line. Brackets give the direction of the field that is absorbed. Only the main shares of the kinetic energy are given.", "The remaining notes are on the crystal's structure and ground state.", "In a wide-gap oxide of Ti, V, Nb, Ta, Mo or W, the gap in r²SCAN is typically 0 to 15% below the measured edge of absorption, by our tests."], "caution": "Some of these results are doubtful; see the notes after them.", "values": {"infrared_active_lines": 56, "strongest_line_cm-1": null, "as_calculated_for_the_unstable_structure": {"strongest_line_cm-1": 400, "its_intensity_km_per_mol": 5194, "total_intensity_km_per_mol": 33228, "highest_polar_longitudinal_frequency_cm-1": 764, "lines": [{"frequency_cm-1": -63, "symmetry": "B1 (∥ a)", "relative_intensity": 60, "raman_active": true, "kinetic_energy": "Ti 71%, O 25%", "motion": "stretches Ti–O"}, {"frequency_cm-1": 68, "symmetry": "B2 (∥ b)", "relative_intensity": 55, "raman_active": true, "kinetic_energy": "O 54%, Nb 41%", "motion": "stretches Nb–O"}, {"frequency_cm-1": 71, "symmetry": "B2 (∥ b)", "relative_intensity": 0, "raman_active": true, "kinetic_energy": "Y 94%"}, {"frequency_cm-1": 97, "symmetry": "A2", "relative_intensity": null, "raman_active": true, "kinetic_energy": "Y 88%"}, {"frequency_cm-1": 99, "symmetry": "A1 (∥ c)", "relative_intensity": 0, "raman_active": true, "kinetic_energy": "Y 66%, Nb 17%"}, {"frequency_cm-1": 109, "symmetry": "B1 (∥ a)", "relative_intensity": 0, "raman_active": true, "kinetic_energy": "Y 91%"}, {"frequency_cm-1": 121, "symmetry": "B2 (∥ b)", "relative_intensity": 30, "raman_active": true, "kinetic_energy": "O 36%, Y 28%, Nb 24%"}, {"frequency_cm-1": 128, "symmetry": "A2", "relative_intensity": null, "raman_active": true, "kinetic_energy": "Y 74%, Nb 24%"}, {"frequency_cm-1": 135, "symmetry": "B2 (∥ b)", "relative_intensity": 0, "raman_active": true, "kinetic_energy": "Nb 55%, Ti 22%, Y 17%"}, {"frequency_cm-1": 147, "symmetry": "A2", "relative_intensity": null, "raman_active": true, "kinetic_energy": "Ti 43%, Nb 34%, Y 16%"}, {"frequency_cm-1": 150, "symmetry": "B1 (∥ a)", "relative_intensity": 0, "raman_active": true, "kinetic_energy": "Ti 35%, Nb 28%, Y 23%"}, {"frequency_cm-1": 151, "symmetry": "A1 (∥ c)", "relative_intensity": 0, "raman_active": true, "kinetic_energy": "Y 58%, Ti 21%, Nb 15%"}, {"frequency_cm-1": 171, "symmetry": "A1 (∥ c)", "relative_intensity": 23, "raman_active": true, "kinetic_energy": "Y 55%, O 30%"}, {"frequency_cm-1": 174, "symmetry": "B1 (∥ a)", "relative_intensity": 13, "raman_active": true, "kinetic_energy": "Y 77%, O 15%"}, {"frequency_cm-1": 182, "symmetry": "B2 (∥ b)", "relative_intensity": 0, "raman_active": true, "kinetic_energy": "Y 73%, O 17%"}, {"frequency_cm-1": 191, "symmetry": "A1 (∥ c)", "relative_intensity": 38, "raman_active": true, "kinetic_energy": "O 73%, Y 23%"}, {"frequency_cm-1": 194, "symmetry": "B1 (∥ a)", "relative_intensity": 45, "raman_active": true, "kinetic_energy": "O 63%, Y 22%"}, {"frequency_cm-1": 228, "symmetry": "A1 (∥ c)", "relative_intensity": 3, "raman_active": true, "kinetic_energy": "O 69%, Y 17%"}, {"frequency_cm-1": 236, "symmetry": "A2", "relative_intensity": null, "raman_active": true, "kinetic_energy": "O 74%, Ti 19%"}, {"frequency_cm-1": 259, "symmetry": "B2 (∥ b)", "relative_intensity": 3, "raman_active": true, "kinetic_energy": "O 66%, Y 20%"}, {"frequency_cm-1": 264, "symmetry": "A1 (∥ c)", "relative_intensity": 2, "raman_active": true, "kinetic_energy": "O 64%, Nb 21%"}, {"frequency_cm-1": 269, "symmetry": "B1 (∥ a)", "relative_intensity": 10, "raman_active": true, "kinetic_energy": "O 76%"}, {"frequency_cm-1": 274, "symmetry": "A2", "relative_intensity": null, "raman_active": true, "kinetic_energy": "O 93%"}, {"frequency_cm-1": 282, "symmetry": "B2 (∥ b)", "relative_intensity": 1, "raman_active": true, "kinetic_energy": "O 91%"}, {"frequency_cm-1": 283, "symmetry": "B1 (∥ a)", "relative_intensity": 39, "raman_active": true, "kinetic_energy": "O 60%, Ti 32%", "motion": "stretches Ti–O"}, {"frequency_cm-1": 293, "symmetry": "B1 (∥ a)", "relative_intensity": 2, "raman_active": true, "kinetic_energy": "O 99%"}, {"frequency_cm-1": 302, "symmetry": "A1 (∥ c)", "relative_intensity": 10, "raman_active": true, "kinetic_energy": "O 50%, Ti 21%, Nb 16%"}, {"frequency_cm-1": 313, "symmetry": "B2 (∥ b)", "relative_intensity": 0, "raman_active": true, "kinetic_energy": "O 53%, Nb 22%, Ti 21%"}, {"frequency_cm-1": 314, "symmetry": "B1 (∥ a)", "relative_intensity": 17, "raman_active": true, "kinetic_energy": "O 62%, Nb 18%"}, {"frequency_cm-1": 322, "symmetry": "B2 (∥ b)", "relative_intensity": 3, "raman_active": true, "kinetic_energy": "O 93%"}, {"frequency_cm-1": 323, "symmetry": "A2", "relative_intensity": null, "raman_active": true, "kinetic_energy": "O 81%"}, {"frequency_cm-1": 326, "symmetry": "A1 (∥ c)", "relative_intensity": 7, "raman_active": true, "kinetic_energy": "O 35%, Ti 29%, Y 25%"}, {"frequency_cm-1": 350, "symmetry": "A1 (∥ c)", "relative_intensity": 51, "raman_active": true, "kinetic_energy": "O 42%, Y 40%, Ti 15%"}, {"frequency_cm-1": 371, "symmetry": "B1 (∥ a)", "relative_intensity": 23, "raman_active": true, "kinetic_energy": "O 89%"}, {"frequency_cm-1": 386, "symmetry": "A1 (∥ c)", "relative_intensity": 22, "raman_active": true, "kinetic_energy": "O 49%, Nb 30%"}, {"frequency_cm-1": 388, "symmetry": "A2", "relative_intensity": null, "raman_active": true, "kinetic_energy": "O 60%, Nb 18%"}, {"frequency_cm-1": 399, "symmetry": "A1 (∥ c)", "relative_intensity": 21, "raman_active": true, "kinetic_energy": "O 47%, Ti 24%"}, {"frequency_cm-1": 400, "symmetry": "B2 (∥ b)", "relative_intensity": 100, "raman_active": true, "kinetic_energy": "O 88%", "motion": "stretches Nb–O and Ti–O"}, {"frequency_cm-1": 404, "symmetry": "B1 (∥ a)", "relative_intensity": 13, "raman_active": true, "kinetic_energy": "O 88%"}, {"frequency_cm-1": 409, "symmetry": "B2 (∥ b)", "relative_intensity": 13, "raman_active": true, "kinetic_energy": "O 92%"}, {"frequency_cm-1": 414, "symmetry": "A1 (∥ c)", "relative_intensity": 8, "raman_active": true, "kinetic_energy": "O 71%"}, {"frequency_cm-1": 442, "symmetry": "A1 (∥ c)", "relative_intensity": 0, "raman_active": true, "kinetic_energy": "O 74%"}, {"frequency_cm-1": 442, "symmetry": "B1 (∥ a)", "relative_intensity": 3, "raman_active": true, "kinetic_energy": "O 98%"}, {"frequency_cm-1": 452, "symmetry": "B2 (∥ b)", "relative_intensity": 0, "raman_active": true, "kinetic_energy": "O 96%"}, {"frequency_cm-1": 461, "symmetry": "A1 (∥ c)", "relative_intensity": 4, "raman_active": true, "kinetic_energy": "O 96%"}, {"frequency_cm-1": 465, "symmetry": "B1 (∥ a)", "relative_intensity": 0, "raman_active": true, "kinetic_energy": "O 99%"}, {"frequency_cm-1": 485, "symmetry": "B2 (∥ b)", "relative_intensity": 0, "raman_active": true, "kinetic_energy": "O 98%", "motion": "stretches Nb–O"}, {"frequency_cm-1": 502, "symmetry": "A2", "relative_intensity": null, "raman_active": true, "kinetic_energy": "O 97%", "motion": "stretches Nb–O"}, {"frequency_cm-1": 504, "symmetry": "B1 (∥ a)", "relative_intensity": 0, "raman_active": true, "kinetic_energy": "O 87%"}, {"frequency_cm-1": 513, "symmetry": "A1 (∥ c)", "relative_intensity": 0, "raman_active": true, "kinetic_energy": "O 80%, Ti 16%"}, {"frequency_cm-1": 527, "symmetry": "B1 (∥ a)", "relative_intensity": 1, "raman_active": true, "kinetic_energy": "O 98%"}, {"frequency_cm-1": 529, "symmetry": "A1 (∥ c)", "relative_intensity": 0, "raman_active": true, "kinetic_energy": "O 89%"}, {"frequency_cm-1": 529, "symmetry": "B2 (∥ b)", "relative_intensity": 0, "raman_active": true, "kinetic_energy": "O 91%", "motion": "stretches Nb–O"}, {"frequency_cm-1": 540, "symmetry": "A2", "relative_intensity": null, "raman_active": true, "kinetic_energy": "O 96%", "motion": "stretches Ti–O"}, {"frequency_cm-1": 560, "symmetry": "B1 (∥ a)", "relative_intensity": 1, "raman_active": true, "kinetic_energy": "O 93%", "motion": "stretches Ti–O and Nb–O"}, {"frequency_cm-1": 562, "symmetry": "A1 (∥ c)", "relative_intensity": 1, "raman_active": true, "kinetic_energy": "O 95%"}, {"frequency_cm-1": 572, "symmetry": "B2 (∥ b)", "relative_intensity": 0, "raman_active": true, "kinetic_energy": "O 93%", "motion": "stretches Nb–O"}, {"frequency_cm-1": 588, "symmetry": "B2 (∥ b)", "relative_intensity": 0, "raman_active": true, "kinetic_energy": "O 98%"}, {"frequency_cm-1": 593, "symmetry": "A2", "relative_intensity": null, "raman_active": true, "kinetic_energy": "O 86%", "motion": "stretches Nb–O"}, {"frequency_cm-1": 614, "symmetry": "A1 (∥ c)", "relative_intensity": 0, "raman_active": true, "kinetic_energy": "O 98%"}, {"frequency_cm-1": 651, "symmetry": "B1 (∥ a)", "relative_intensity": 2, "raman_active": true, "kinetic_energy": "O 100%"}, {"frequency_cm-1": 670, "symmetry": "A1 (∥ c)", "relative_intensity": 1, "raman_active": true, "kinetic_energy": "O 98%", "motion": "stretches Nb–O"}, {"frequency_cm-1": 684, "symmetry": "B2 (∥ b)", "relative_intensity": 1, "raman_active": true, "kinetic_energy": "O 97%", "motion": "stretches Nb–O"}, {"frequency_cm-1": 714, "symmetry": "B1 (∥ a)", "relative_intensity": 7, "raman_active": true, "kinetic_energy": "O 99%", "motion": "stretches Ti–O"}, {"frequency_cm-1": 743, "symmetry": "A1 (∥ c)", "relative_intensity": 4, "raman_active": true, "kinetic_energy": "O 98%", "motion": "stretches Nb–O and Ti–O"}, {"frequency_cm-1": 755, "symmetry": "B2 (∥ b)", "relative_intensity": 0, "raman_active": true, "kinetic_energy": "O 99%", "motion": "stretches Nb–O"}]}}, "structure": {"cell": {"a": 7.14, "b": 7.277, "c": 10.229}, "sites": [["Y", "4c", 0.2483, 0, 0], ["Y", "4d", 0, 0.2446, 0.2443], ["Ti", "4c", 0.2346, 0, 0.5086], ["Nb", "4d", 0, 0.2377, 0.7444], ["O", "2a", 0, 0, 0.1256], ["O", "2a", 0, 0, 0.4001], ["O", "2a", 0, 0, 0.6341], ["O", "2a", 0, 0, 0.8606], ["O", "2b", 0, 0.5, 0.0658], ["O", "2b", 0, 0.5, 0.3688], ["O", "2b", 0, 0.5, 0.6688], ["O", "8e", 0.2024, 0.3008, 0.8626], ["O", "8e", 0.2293, 0.2295, 0.6117]], "relaxed_in": "r²SCAN", "starting_structure": "a calculated one from the Alexandria database"}, "ground_state": {"method": "r²SCAN", "program": "dft", "energy_above_hull_meV_per_atom": 66, "magnetic_order": "none"}, "notes_on_the_results": {"notes": ["No line or strength counts as a value, since the structure is unstable.", "The Born charges, as means over directions and each element's atoms, are 3.94 for Y, 5.90 for Ti, 6.89 for Nb and −2.76 for O. A line's dipole needn't follow from the mean Born charges, since their principal values run from −5.29 to −1.66 for O.", "An imaginary frequency means that in r²SCAN the crystal would distort along that vibration. Moving the atoms along the vibration at 63i cm⁻¹ would lower the space group to Cm."]}, "run_times": {"this_property": ["r²SCAN DFPT Γ-point phonons, permittivity and Born charges with their ground state (23 atoms, 48 k-points, further k-points of its own for the field's response): 98 s on 16 vCPUs (Intel Xeon)."]}}